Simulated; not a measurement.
{"step": "Ta(N(CH3)2)2* + H* → Ta(N(CH3)2)* + HN(CH3)2*", "face": "ε-TaN(10-11)", "about": "Part of a network of reactions for the thermal atomic layer deposition of TaN on itself. The slab was cut from the crystal at rev-vdW-DF2's lattice (a = 5.210, c = 2.913 Å), and is 9.2 Å thick, with its lowest 58% of atoms held and N outermost. In rev-vdW-DF2 it had the lowest surface energy of 12 endings with the film's own formula, of 4 low-index faces that aren't polar, each in its smallest cell. In rev-vdW-DF2's tests of this slab with Cl, CO and an adatom, a finer k-mesh than the energies' moved an energy of adsorption by up to 0.02 eV (0.7%), a wider cell (where the site was the same) by 0.006 eV (0.3%), and more held layers by 0.03 eV (1.1%), where the percentages are of those energies' mean size. Vibrations are taken on a rigid slab, so by the reduced mass the stretch of a bond to one of its N, other than H's, can be a quarter or more too low. The film is taken to be this form of the crystal, though it may grow in another, or be amorphous.", "method": "Plane-wave PAW DFT in our DFT code. rev-vdW-DF2 made the structures and vibrations, from starts that learned potentials proposed, and r²SCAN+rVV10, optB88-vdW and RPBE are single points on those structures. optB88-vdW is close kin to rev-vdW-DF2, so their agreement shows little, and RPBE has no dispersion, so it binds large fragments too weakly. A star marks what is adsorbed. Each fragment is alone in its cell on a clean face, where a film that grows is crowded and rough. Energies are electronic, with no zero-point energy unless they say so. The slab is Ta48N48, with its lowest 56 atoms held, in a cell of 1.12 nm² by 27.5 Å, with a dipole correction. Its k-mesh is 2×2 shifted for structures and 3×3 shifted for energies, which are extrapolated from a Gaussian smearing of 0.2 eV. Each energy had a search for lower electronic states. rev-vdW-DF2's also tested for a magnet, and the other methods have spin only where it found one. Wavenumbers are with the slab held still, so by the reduced mass the stretch of a bond to one of its atoms is too low, by up to about half where that atom is much the lighter. Reactants and products are each at their lowest found, and apart, from runs that aren't among those timed here. Atoms count as bonded within 1.22 times the sum of their covalent radii plus 0.1 Å, and hollows of different stacking aren't told apart.", "search": "The learned potential PET-MAD began 18 scans and 40 guesses with the bonds half made, and refined the lowest. Another learned potential climbed from 32 copies of the lowest tops. DFT tried 1 of the lowest paths, and a lower one may exist. Moves between sites and conformers are taken to be faster than the step. One calculator jumped between all these structures, which is the likely cause of any warning on its trajectory's energy.", "known_errors": ["Against 15 barriers of small molecules on Ru, Rh, Ir and NiAl, derived from measurements (three are those of functionals that match molecular beams, one of them RPBE), the mean absolute error was 0.41 eV (46% of the mean size) in rev-vdW-DF2, 0.50 (55%) in r²SCAN+rVV10, 0.35 (39%) in optB88-vdW and 0.16 (18%) in RPBE. On average rev-vdW-DF2 put the 7 from the gas 0.56 eV (77%) too low, the 5 splittings on the surface 0.29 eV (31%) too low and the 3 recombinations 0.28 eV (22%) too high. In rev-vdW-DF2, 29 differences between them of over 0.2 eV (0.87 on average) were 58% off, and 86% had the right sign. So rev-vdW-DF2 missed our pass mark (0.2 eV and 25%, with differences under 50% off and 85% right in sign). RPBE met it. Trends between faces are barely tested. No measured case had a halogen, a precursor or a large ligand, or was on Mo or a silicide.", "In all 26 whole reactions that were checked against tabulated enthalpies (of metal halides, carbonyls and RuO₄), all four methods put the way from the gaseous precursor to the film too far uphill, by a mean 1.6 to 1.9 eV a molecule (47% to 57% of the mean size). Their spread doesn't show this error, and how it's shared among the steps is unknown.", "A random 162 steps were searched again on PET-MAD alone, about three times as hard and from another seed. In rev-vdW-DF2 its top was over 0.1 eV lower (about 14% of a typical barrier) in 24, and that much higher in 11. Only 10 of the lower ones were converged saddles that lead to the products, and those were at most 0.5 eV lower.", "As a test of the program alone, VASP made r²SCAN+rVV10 single points on the same structures for 1099 steps of smaller fragments without spin. Its barriers differed from our DFT code's by a mean 0.004 eV (0.6% of their mean size), and by at most 0.03."], "outcome": "The top is a saddle that was converged on DFT's forces, with a negative curvature along its mode. DFT relaxations from its two sides gave the structures before and after it. Those could stop at 0.05 eV/Å, so either may be a shelf and no true minimum. It's the highest point of a path of several stages, not all of which DFT followed.", "top_above_the_reactants_eV": {"rev-vdW-DF2": 2.07, "r²SCAN+rVV10": 2.25, "optB88-vdW": 2.07, "RPBE": 2.27, "range": "0.20 eV, 9% of their mean size (0.18 eV without RPBE)"}, "reaction_energy_eV": {"rev-vdW-DF2": 1.04, "r²SCAN+rVV10": 1.13, "optB88-vdW": 1.03, "RPBE": 0.62, "range": "0.51 eV, 53% of their mean size (0.10 eV without RPBE)", "signs": "agree"}, "rates": {"about": "By transition-state theory, at kT/h over the highest in free energy of the top and the two sides, with no tunnelling, diffusion or count of equivalent paths. Where two fragments meet, a constant is per site, and is to be multiplied by both coverages. The adsorbate's atoms vibrate harmonically on a rigid slab, with imaginary modes and those under 50 cm⁻¹ raised to that, which understates the entropy of what is loosely bound.", "°C": [200, 300, 400], "forward": {"rev-vdW-DF2_zero_point_change_to_the_top_eV": -0.04, "rev-vdW-DF2_prefactor_over_the_top_at_300_°C_per_s": "4.0e+12", "log10_rate_constant_per_s": {"rev-vdW-DF2": [-9.1, -5.3, -2.6], "r²SCAN+rVV10": [-10.9, -6.8, -3.9], "optB88-vdW": [-9.1, -5.2, -2.5], "RPBE": [-11.2, -7.0, -4.0], "range": [2.1, 1.8, 1.5], "range_without_RPBE": [1.8, 1.6, 1.4]}}, "backward": {"rev-vdW-DF2_zero_point_change_to_the_top_eV": -0.2, "rev-vdW-DF2_prefactor_over_the_top_at_300_°C_per_s": "1.7e+11", "log10_rate_constant_per_s": {"rev-vdW-DF2": [2.4, 4.0, 5.1], "r²SCAN+rVV10": [1.5, 3.2, 4.4], "optB88-vdW": [2.3, 3.9, 5.0], "RPBE": [-4.2, -1.5, 0.5], "range": [6.6, 5.5, 4.6], "range_without_RPBE": [0.9, 0.8, 0.7]}}}, "in_rev-vdW-DF2": {"apart": {"Ta(N(CH3)2)2*": "Ta to 2 N and 4 Ta; N to 1 Ta", "H*": "H to 2 Ta", "Ta(N(CH3)2)*": "Ta to 2 N and 4 Ta", "HN(CH3)2*": "N to 1 Ta"}, "along_the_path": {"before": {"eV_against_the_top_on_the_structures_mesh": -2.15, "parting_Ta1–N6_Å": 2.21, "forming_N6–H20_Å": 2.74, "bonded": "Ta to 1 N and 4 Ta; N to 1 Ta (×2); H to 2 Ta"}, "top": {"eV_against_the_top_on_the_structures_mesh": 0.0, "parting_Ta1–N6_Å": 2.35, "forming_N6–H20_Å": 1.29, "bonded": "Ta to 1 N and 4 Ta; N to 1 Ta (×2); H to 1 Ta"}, "after": {"eV_against_the_top_on_the_structures_mesh": -0.39, "parting_Ta1–N6_Å": 2.33, "forming_N6–H20_Å": 1.03, "bonded": "Ta to 1 N and 4 Ta; N to 1 Ta"}}, "at_the_top": {"bonds_to_the_slab_Å": {"Ta1–N(s)": [2.26], "Ta1–Ta(s)": [2.74, 2.83, 2.93, 3.06], "N6–Ta(s)": [2.4], "N15–Ta(s)": [2.2], "H20–Ta(s)": [1.97]}, "own_bonds_Å": {"Ta1–N6": 2.35, "C2–N6": 1.48, "N6–C7": 1.49, "Ta1–N15": 2.17, "C11–N15": 1.48, "Ta1–C16": 2.59, "N15–C16": 1.47, "Ta1–H19": 2.15, "C16–H19": 1.15, "N6–H20": 1.29}, "bader_charge_e": -0.13, "bader_charges_e": {"Ta1": 0.81, "C2": 0.28, "N6": -1.05, "C7": 0.27, "C11": 0.3, "N15": -1.18, "C16": 0.26}, "work_function_eV": {"clean": 4.28, "with_it": 2.93}, "d_band_centre_of_the_bonded_atoms_when_clean_eV": 0.9, "largest_move_of_a_slab_atom_Å": 0.23, "wavenumbers_cm-1": "993i 75 85 94 103 126 131 144 148 167 182 206 208 226 243 253 283 299 394 418 486 503 862 872 888 1005 1006 1073 1077 1102 1115 1120 1130 1167 1192 1303 1376 1387 1404 1416 1419 1421 1424 1435 1440 1442 1513 1639 2441 2878 2893 2908 2935 2944 2953 2975 3014 3036 3047 3050", "structure_Å": "Ta1 0.00 0.00 1.13; C2 -1.79 -2.44 2.39; H3 -1.89 -3.50 2.70; H4 -1.95 -1.79 3.26; H5 -2.56 -2.23 1.63; N6 -0.44 -2.20 1.83; C7 0.59 -2.42 2.88; H8 0.48 -3.43 3.32; H9 0.47 -1.67 3.68; H10 1.59 -2.34 2.43; C11 0.88 2.56 2.68; H12 0.96 1.86 3.53; H13 1.85 2.65 2.19; H14 0.60 3.55 3.07; N15 -0.13 2.09 1.70; C16 -1.41 1.80 2.36; H17 -1.37 1.99 3.44; H18 -2.27 2.31 1.89; H19 -1.71 0.69 2.24; H20 -0.21 -3.30 1.20; Ta(s) 1.25 0.18 -1.29; Ta(s) -2.11 0.10 -0.75; Ta(s) -0.04 2.63 -0.43; Ta(s) -0.10 -2.40 -0.54; N(s) 1.56 -1.32 0.16"}}, "run_times": ["a search for a fragment's poses with the learned potential PET-MAD (115 atoms): 1,316 s on 16 vCPUs (Intel Xeon).", "a search for a step's saddles with the learned potential PET-MAD (116 atoms): 3,266 s on 16 vCPUs (Intel Xeon).", "rev-vdW-DF2 search for a saddle and its ends in our DFT code, with the learned potential PET-MAD choosing the steps (116 atoms): 3,237 s on 16 vCPUs (Intel Xeon).", "rev-vdW-DF2 relaxation of a slab in our DFT code (96 atoms): 72 s on 16 vCPUs (AMD EPYC).", "rev-vdW-DF2 single point on a slab in our DFT code, with a search for lower electronic states, 3 runs (96 to 116 atoms): 88 to 733 s each on 16 vCPUs (AMD EPYC, Intel Xeon).", "r²SCAN+rVV10 single point on a slab in our DFT code, with a search for lower electronic states, 2 runs (96 to 116 atoms): 280 to 293 s each on 16 vCPUs (AMD EPYC).", "optB88-vdW single point on a slab in our DFT code, with a search for lower electronic states, 2 runs (96 to 116 atoms): 127 to 220 s each on 16 vCPUs (Intel Xeon).", "RPBE single point on a slab in our DFT code, with a search for lower electronic states, 2 runs (96 to 116 atoms): 103 to 145 s each on 16 vCPUs (Intel Xeon).", "searches for saddles and their ends with a learned potential, and not DFT (116 atoms): 51 s on one shared H100.", "rev-vdW-DF2 force constants of an adsorbate by finite differences in our DFT code, 4 runs (116 atoms): 1,011 to 1,314 s each on 16 vCPUs (AMD EPYC, Intel Xeon)."]}